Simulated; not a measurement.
{"material": "amorphous Ti₀.₆Hf₀.₄O₂ on GaN", "family": "amorphous insulators on GaN and silicon carbide", "design": {"channel": "GaN", "host": "Ti", "guest": "Hf", "share": 0.4, "nitrogen": 0}, "what": "one periodic stack of amorphous Ti₀.₆Hf₀.₄O₂ and GaN(0001), with two interfaces", "formula": "Ga120Hf14Ti21H18N120O79", "method": "Quenched from the melt with the learned potential PET-MAD, and partly relaxed in r²SCAN with the channel's inner planes held. The barriers use this stack's line-up, HSE06 edges for the channel, and dielectric-dependent PBE0 edges for the vibrating glass. The channel is two mirrored halves, whose backs are capped with hydrogen and face each other across a gap.", "check_against_measurements": {"summary": "Barriers for holes were compared with 18 photoemission values from three groups, mostly of simple oxides on GaN. A change of insulator within one group's values was 0.63 eV off, against 1.03 eV for predicting no change, but among the metal oxides alone it was hardly better than predicting no change. Barriers for electrons failed the same check (1.6 eV off, no better than no change), and oxynitrides, the interface's own dipole and the other properties are unchecked.", "properties": {"barrier for holes": {"bar": "missed, with an error in a change of 0.63 eV, where 0.5 was allowed and predicting no change gives 1.03", "least_change_taken_as_resolved": "0.65 eV"}}, "failed": {"barrier for electrons": "an error in a change of 1.63 eV, against a bar of 0.50 and 1.60 for predicting no change"}}, "known_limit": "Against 12 measured cases on GaN and SiC, ten of this method's conduction edges were within about 0.8 eV, as often high as low. MgO's was about 3 eV too low, and that of an oxide of Al and Ti 1.5 eV too high. So a change in the barrier for electrons between insulators was no better than predicting none.", "caveats": ["By our own rule, a cell is partly crystallised if its cations' strongest Bragg peak is over half a perfect crystal's. Glassy ones have 0.15 to 0.4 of it, and some lie between.", "The hybrid's gaps of these glasses can miss those of real films by about 2 eV either way. Silica's is 9.9 eV against a measured 8.9 (Afanas'ev and Stesmans, 2000), and MgO's barriers on GaN are 2.3 eV for holes and 0.1 for electrons, against a measured 1.2 and 2.8 (Supardan and colleagues, 2019)."], "against_photoemission": "This very pair wasn't compared. In the check's TiO₂ on GaN, the insulator's conduction edge over the channel's valence edge is 0.53 eV above one group's measured value, and the barrier for holes is 0.34 eV above one group's measured value. This design may miss by another amount.", "quench_ps": 13.8, "partly_crystallised": false, "strongest_bragg_peak_of_the_cations": 0.345, "barriers_ev": {"electrons": 0.794, "holes": 0.964}, "r2scan_gap_at_one_k_point_ev": 2.331, "largest_force_left_ev_angstrom": 0.019, "structure_from_learned_potential": {"lattice_angstrom": [[9.567, 5.524, 0.0], [-9.567, 5.524, 0.0], [0.0, 0.0, 46.213]], "sites_fractional": [["Ga", 0.9927, 0.5002, 0.6069], ["Ga", 0.1638, 0.8345, 0.6086], ["Ga", 0.0006, 0.0056, 0.6072], ["Ga", 0.1629, 0.3365, 0.6075], ["Ga", 0.3303, 0.6715, 0.6072], ["Ga", 0.3306, 0.1705, 0.6059], ["Ga", 0.4953, 0.5051, 0.6053], ["Ga", 0.6629, 0.8418, 0.6092], ["Ga", 0.4987, 0.0069, 0.6068], ["Ga", 0.6651, 0.3407, 0.6048], ["Ga", 0.8367, 0.6738, 0.6056], ["Ga", 0.8303, 0.1697, 0.6078], ["N", 0.1614, 0.6665, 0.5937], ["N", 0.3303, 0.003, 0.5938], ["N", 0.1658, 0.1727, 0.5929], ["N", 0.3281, 0.5038, 0.5928], ["N", 0.4964, 0.8378, 0.5934], ["N", 0.4966, 0.3378, 0.5922], ["N", 0.6659, 0.6742, 0.595], ["N", 0.8318, 0.0029, 0.594], ["N", 0.6662, 0.1735, 0.5929], ["N", 0.8309, 0.5048, 0.5915], ["N", 0.0028, 0.8412, 0.5931], ["N", 0.997, 0.3346, 0.5934], ["Ga", 0.1659, 0.6666, 0.5514], ["Ga", 0.3327, 0.9999, 0.5512], ["Ga", 0.1664, 0.1676, 0.5509], ["Ga", 0.3318, 0.5001, 0.5508], ["Ga", 0.4997, 0.8336, 0.5512], ["Ga", 0.4995, 0.3336, 0.5503], ["Ga", 0.667, 0.6684, 0.5515], ["Ga", 0.8332, 0.0003, 0.5515], ["Ga", 0.6671, 0.1675, 0.5508], ["Ga", 0.8335, 0.5005, 0.5502], ["Ga", 0.0014, 0.835, 0.551], ["Ga", 0.9996, 0.3333, 0.5512], ["N", 0.0, 0.5, 0.5371], ["N", 0.1667, 0.8333, 0.5371], ["N", 0.0, 0.0, 0.5371], ["N", 0.1667, 0.3333, 0.5371], ["N", 0.3333, 0.6667, 0.5371], ["N", 0.3333, 0.1667, 0.5371], ["N", 0.5, 0.5, 0.5371], ["N", 0.6667, 0.8333, 0.5371], ["N", 0.5, 0.0, 0.5371], ["N", 0.6667, 0.3333, 0.5371], ["N", 0.8333, 0.6667, 0.5371], ["N", 0.8333, 0.1667, 0.5371], ["Ga", 0.0, 0.5, 0.4947], ["Ga", 0.1667, 0.8333, 0.4947], ["Ga", 0.0, 0.0, 0.4947], ["Ga", 0.1667, 0.3333, 0.4947], ["Ga", 0.3333, 0.6667, 0.4947], ["Ga", 0.3333, 0.1667, 0.4947], ["Ga", 0.5, 0.5, 0.4947], ["Ga", 0.6667, 0.8333, 0.4947], ["Ga", 0.5, 0.0, 0.4947], ["Ga", 0.6667, 0.3333, 0.4947], ["Ga", 0.8333, 0.6667, 0.4947], ["Ga", 0.8333, 0.1667, 0.4947], ["N", 0.1667, 0.6667, 0.4809], ["N", 0.3333, 1.0, 0.4809], ["N", 0.1667, 0.1667, 0.4809], ["N", 0.3333, 0.5, 0.4809], ["N", 0.5, 0.8333, 0.4809], ["N", 0.5, 0.3333, 0.4809], ["N", 0.6667, 0.6667, 0.4809], ["N", 0.8333, 1.0, 0.4809], ["N", 0.6667, 0.1667, 0.4809], ["N", 0.8333, 0.5, 0.4809], ["N", 0.0, 0.8333, 0.4809], ["N", 1.0, 0.3333, 0.4809], ["Ga", 0.1667, 0.6667, 0.4385], ["Ga", 0.3333, 1.0, 0.4385], ["Ga", 0.1667, 0.1667, 0.4385], ["Ga", 0.3333, 0.5, 0.4385], ["Ga", 0.5, 0.8333, 0.4385], ["Ga", 0.5, 0.3333, 0.4385], ["Ga", 0.6667, 0.6667, 0.4385], ["Ga", 0.8333, 1.0, 0.4385], ["Ga", 0.6667, 0.1667, 0.4385], ["Ga", 0.8333, 0.5, 0.4385], ["Ga", 0.0, 0.8333, 0.4385], ["Ga", 1.0, 0.3333, 0.4385], ["N", 0.0, 0.5, 0.4247], ["N", 0.1667, 0.8333, 0.4247], ["N", 0.0, 0.0, 0.4247], ["N", 0.1667, 0.3333, 0.4247], ["N", 0.3333, 0.6667, 0.4247], ["N", 0.3333, 0.1667, 0.4247], ["N", 0.5, 0.5, 0.4247], ["N", 0.6667, 0.8333, 0.4247], ["N", 0.5, 0.0, 0.4247], ["N", 0.6667, 0.3333, 0.4247], ["N", 0.8333, 0.6667, 0.4247], ["N", 0.8333, 0.1667, 0.4247], ["Ga", 0.0, 0.5, 0.3823], ["Ga", 0.1667, 0.8333, 0.3823], ["Ga", 0.0, 0.0, 0.3823], ["Ga", 0.1667, 0.3333, 0.3823], ["Ga", 0.3333, 0.6667, 0.3823], ["Ga", 0.3333, 0.1667, 0.3823], ["Ga", 0.5, 0.5, 0.3823], ["Ga", 0.6667, 0.8333, 0.3823], ["Ga", 0.5, 0.0, 0.3823], ["Ga", 0.6667, 0.3333, 0.3823], ["Ga", 0.8333, 0.6667, 0.3823], ["Ga", 0.8333, 0.1667, 0.3823], ["N", 0.1667, 0.6667, 0.3685], ["N", 0.3333, 1.0, 0.3685], ["N", 0.1667, 0.1667, 0.3685], ["N", 0.3333, 0.5, 0.3685], ["N", 0.5, 0.8333, 0.3685], ["N", 0.5, 0.3333, 0.3685], ["N", 0.6667, 0.6667, 0.3685], ["N", 0.8333, 1.0, 0.3685], ["N", 0.6667, 0.1667, 0.3685], ["N", 0.8333, 0.5, 0.3685], ["N", 0.0, 0.8333, 0.3685], ["N", 1.0, 0.3333, 0.3685], ["H", 0.3333, 1.0, 0.3464], ["H", 0.1667, 0.1667, 0.3464], ["H", 0.3333, 0.5, 0.3464], ["H", 0.5, 0.8333, 0.3464], ["H", 0.6667, 0.6667, 0.3464], ["H", 0.6667, 0.1667, 0.3464], ["H", 0.8333, 0.5, 0.3464], ["H", 0.0, 0.8333, 0.3464], ["H", 1.0, 0.3333, 0.3464], ["Ga", 0.9991, 0.4985, 0.0001], ["Ga", 0.1666, 0.8316, 0.0003], ["Ga", 0.0025, 0.9994, 0.0005], ["Ga", 0.1664, 0.3307, 0.9993], ["Ga", 0.3364, 0.6666, 0.001], ["Ga", 0.3337, 0.1654, 0.9995], ["Ga", 0.498, 0.4969, 0.9995], ["Ga", 0.6695, 0.8318, 0.9995], ["Ga", 0.5023, 0.0008, 0.9999], ["Ga", 0.6677, 0.333, 0.0015], ["Ga", 0.8335, 0.6654, 0.9997], ["Ga", 0.8359, 0.1674, 0.9999], ["N", 0.1692, 0.6667, 0.0137], ["N", 0.3337, 0.9989, 0.0135], ["N", 0.1674, 0.1646, 0.0141], ["N", 0.3329, 0.499, 0.0138], ["N", 0.5044, 0.835, 0.0136], ["N", 0.4979, 0.332, 0.0139], ["N", 0.6654, 0.6631, 0.0135], ["N", 0.8348, 0.9985, 0.0133], ["N", 0.6683, 0.1647, 0.0142], ["N", 0.833, 0.5001, 0.0144], ["N", 0.0012, 0.8319, 0.0141], ["N", 0.0022, 0.3339, 0.0137], ["Ga", 0.167, 0.6667, 0.056], ["Ga", 0.3334, 0.0001, 0.0559], ["Ga", 0.167, 0.1665, 0.0561], ["Ga", 0.3333, 0.4996, 0.056], ["Ga", 0.5011, 0.834, 0.056], ["Ga", 0.4994, 0.3332, 0.056], ["Ga", 0.6665, 0.6659, 0.0558], ["Ga", 0.8336, 0.9998, 0.0558], ["Ga", 0.667, 0.1661, 0.0562], ["Ga", 0.8335, 0.5004, 0.0562], ["Ga", 0.0002, 0.8331, 0.0562], ["Ga", 0.0006, 0.3336, 0.0559], ["N", 0.0, 0.5, 0.07], ["N", 0.1667, 0.8333, 0.07], ["N", 0.0, 0.0, 0.07], ["N", 0.1667, 0.3333, 0.07], ["N", 0.3333, 0.6667, 0.07], ["N", 0.3333, 0.1667, 0.07], ["N", 0.5, 0.5, 0.07], ["N", 0.6667, 0.8333, 0.07], ["N", 0.5, 0.0, 0.07], ["N", 0.6667, 0.3333, 0.07], ["N", 0.8333, 0.6667, 0.07], ["N", 0.8333, 0.1667, 0.07], ["Ga", 0.0, 0.5, 0.1124], ["Ga", 0.1667, 0.8333, 0.1124], ["Ga", 0.0, 0.0, 0.1124], ["Ga", 0.1667, 0.3333, 0.1124], ["Ga", 0.3333, 0.6667, 0.1124], ["Ga", 0.3333, 0.1667, 0.1124], ["Ga", 0.5, 0.5, 0.1124], ["Ga", 0.6667, 0.8333, 0.1124], ["Ga", 0.5, 0.0, 0.1124], ["Ga", 0.6667, 0.3333, 0.1124], ["Ga", 0.8333, 0.6667, 0.1124], ["Ga", 0.8333, 0.1667, 0.1124], ["N", 0.1667, 0.6667, 0.1263], ["N", 0.3333, 1.0, 0.1263], ["N", 0.1667, 0.1667, 0.1263], ["N", 0.3333, 0.5, 0.1263], ["N", 0.5, 0.8333, 0.1263], ["N", 0.5, 0.3333, 0.1263], ["N", 0.6667, 0.6667, 0.1263], ["N", 0.8333, 1.0, 0.1263], ["N", 0.6667, 0.1667, 0.1263], ["N", 0.8333, 0.5, 0.1263], ["N", 0.0, 0.8333, 0.1263], ["N", 1.0, 0.3333, 0.1263], ["Ga", 0.1667, 0.6667, 0.1686], ["Ga", 0.3333, 1.0, 0.1686], ["Ga", 0.1667, 0.1667, 0.1686], ["Ga", 0.3333, 0.5, 0.1686], ["Ga", 0.5, 0.8333, 0.1686], ["Ga", 0.5, 0.3333, 0.1686], ["Ga", 0.6667, 0.6667, 0.1686], ["Ga", 0.8333, 1.0, 0.1686], ["Ga", 0.6667, 0.1667, 0.1686], ["Ga", 0.8333, 0.5, 0.1686], ["Ga", 0.0, 0.8333, 0.1686], ["Ga", 1.0, 0.3333, 0.1686], ["N", 0.0, 0.5, 0.1824], ["N", 0.1667, 0.8333, 0.1824], ["N", 0.0, 0.0, 0.1824], ["N", 0.1667, 0.3333, 0.1824], ["N", 0.3333, 0.6667, 0.1824], ["N", 0.3333, 0.1667, 0.1824], ["N", 0.5, 0.5, 0.1824], ["N", 0.6667, 0.8333, 0.1824], ["N", 0.5, 0.0, 0.1824], ["N", 0.6667, 0.3333, 0.1824], ["N", 0.8333, 0.6667, 0.1824], ["N", 0.8333, 0.1667, 0.1824], ["Ga", 0.0, 0.5, 0.2248], ["Ga", 0.1667, 0.8333, 0.2248], ["Ga", 0.0, 0.0, 0.2248], ["Ga", 0.1667, 0.3333, 0.2248], ["Ga", 0.3333, 0.6667, 0.2248], ["Ga", 0.3333, 0.1667, 0.2248], ["Ga", 0.5, 0.5, 0.2248], ["Ga", 0.6667, 0.8333, 0.2248], ["Ga", 0.5, 0.0, 0.2248], ["Ga", 0.6667, 0.3333, 0.2248], ["Ga", 0.8333, 0.6667, 0.2248], ["Ga", 0.8333, 0.1667, 0.2248], ["N", 0.1667, 0.6667, 0.2387], ["N", 0.3333, 1.0, 0.2387], ["N", 0.1667, 0.1667, 0.2387], ["N", 0.3333, 0.5, 0.2387], ["N", 0.5, 0.8333, 0.2387], ["N", 0.5, 0.3333, 0.2387], ["N", 0.6667, 0.6667, 0.2387], ["N", 0.8333, 1.0, 0.2387], ["N", 0.6667, 0.1667, 0.2387], ["N", 0.8333, 0.5, 0.2387], ["N", 0.0, 0.8333, 0.2387], ["N", 1.0, 0.3333, 0.2387], ["H", 0.3333, 1.0, 0.2607], ["H", 0.1667, 0.1667, 0.2607], ["H", 0.3333, 0.5, 0.2607], ["H", 0.5, 0.8333, 0.2607], ["H", 0.6667, 0.6667, 0.2607], ["H", 0.6667, 0.1667, 0.2607], ["H", 0.8333, 0.5, 0.2607], ["H", 0.0, 0.8333, 0.2607], ["H", 1.0, 0.3333, 0.2607], ["O", 0.6928, 0.6355, 0.7965], ["O", 0.3717, 0.226, 0.8543], ["O", 0.5295, 0.0389, 0.6459], ["O", 0.3907, 0.3529, 0.7521], ["O", 0.5083, 0.1316, 0.732], ["Hf", 0.3103, 0.5052, 0.6737], ["O", 0.016, 0.3153, 0.9085], ["O", 0.0078, 0.1936, 0.6946], ["O", 0.6472, 0.8153, 0.8523], ["O", 0.8424, 0.9884, 0.916], ["O", 0.3368, 0.495, 0.911], ["O", 0.1877, 0.8225, 0.6473], ["O", 0.6444, 0.6208, 0.7445], ["O", 0.1537, 0.9182, 0.8528], ["O", 0.2621, 0.4024, 0.8311], ["O", 0.1616, 0.6639, 0.9131], ["Ti", 0.0644, 0.8903, 0.7336], ["Ti", 0.141, 0.1612, 0.6718], ["Ti", 0.8693, 0.0606, 0.7212], ["O", 0.328, 0.3356, 0.6905], ["O", 0.5186, 0.3372, 0.9113], ["O", 0.2039, 0.1373, 0.9098], ["O", 0.8279, 0.5276, 0.9066], ["Ti", 0.6467, 0.6939, 0.7078], ["O", 0.4239, 0.7794, 0.8187], ["Ti", 0.9376, 0.4334, 0.8244], ["O", 0.6762, 0.6719, 0.9129], ["O", 0.3047, 0.6243, 0.8606], ["Hf", 0.3177, 0.3244, 0.9333], ["O", 0.7438, 0.3581, 0.8376], ["Hf", 0.5462, 0.1833, 0.9342], ["O", 0.3394, 0.1997, 0.6462], ["O", 0.1863, 0.8136, 0.714], ["O", 0.676, 0.8088, 0.9592], ["O", 0.477, 0.4928, 0.9588], ["O", 0.1508, 0.3354, 0.6487], ["O", 0.884, 0.6775, 0.6439], ["Hf", 0.2432, 0.747, 0.678], ["O", 0.1704, 0.8326, 0.9585], ["O", 0.7406, 0.4185, 0.7477], ["O", 0.0111, 0.9865, 0.9598], ["Ti", 0.5034, 0.5073, 0.774], ["O", 0.3325, 0.6651, 0.6475], ["Hf", 0.5055, 0.6605, 0.9345], ["Ti", 0.3709, 0.9363, 0.73], ["O", 0.4591, 0.4919, 0.6453], ["O", 0.1502, 0.5275, 0.6887], ["O", 0.4655, 0.7959, 0.9084], ["O", 0.5428, 0.307, 0.6983], ["Ti", 0.7998, 0.5286, 0.6659], ["O", 0.3983, 0.5708, 0.7865], ["O", 0.0051, 0.8447, 0.9169], ["Ti", 0.3209, 0.2826, 0.823], ["Ti", 0.4789, 0.3534, 0.6641], ["Ti", 0.4354, 0.9229, 0.7964], ["O", 0.1252, 0.5504, 0.8068], ["O", 0.1833, 0.0718, 0.6998], ["Ti", 0.8445, 0.8497, 0.9347], ["O", 0.3299, 0.1585, 0.9585], ["O", 0.4079, 0.8565, 0.7589], ["O", 0.692, 0.1656, 0.9133], ["Hf", 0.1064, 0.9297, 0.8113], ["O", 0.1858, 0.3156, 0.9608], ["O", 0.9053, 0.2681, 0.8096], ["O", 0.7489, 0.1659, 0.6995], ["O", 0.1784, 0.1299, 0.8064], ["O", 0.483, 0.998, 0.9594], ["O", 0.5034, 0.3837, 0.805], ["O", 0.2606, 0.0191, 0.7465], ["O", 0.6508, 0.3872, 0.6441], ["Ti", 0.7411, 0.802, 0.821], ["O", 0.4689, 0.6315, 0.7005], ["Hf", 0.1527, 0.4998, 0.8915], ["O", 0.7651, 0.9446, 0.798], ["O", 0.9435, 0.4651, 0.6454], ["Hf", 0.8273, 0.624, 0.7627], ["Hf", 0.3211, 0.0439, 0.8717], ["O", 0.0145, 0.8141, 0.7726], ["Ti", 0.7816, 0.1131, 0.7899], ["O", 0.9934, 0.5218, 0.9617], ["Hf", 0.3604, 0.207, 0.7246], ["Ti", 0.157, 0.9992, 0.9355], ["Ti", 0.6342, 0.0045, 0.6691], ["Hf", 0.3351, 0.8281, 0.9357], ["O", 0.9755, 0.9952, 0.7361], ["O", 0.6806, 0.5792, 0.6839], ["O", 0.8175, 0.1683, 0.6478], ["Ti", 0.855, 0.1667, 0.923], ["O", 0.7279, 0.8928, 0.7062], ["O", 0.6066, 0.082, 0.7956], ["O", 0.3354, 0.9964, 0.9145], ["O", 0.6524, 0.3147, 0.9628], ["O", 0.4366, 0.8932, 0.6946], ["O", 0.2929, 0.9439, 0.8039], ["Hf", 0.9788, 0.6463, 0.935], ["Ti", 0.6672, 0.511, 0.8965], ["O", 0.8291, 0.1386, 0.7518], ["O", 0.6685, 0.5433, 0.8576], ["Ti", 0.2847, 0.5743, 0.8186], ["O", 0.3681, 0.694, 0.9608], ["O", 0.0343, 0.0344, 0.6465], ["Ti", 0.6838, 0.2897, 0.7194], ["O", 0.0189, 0.4654, 0.8596], ["O", 0.8639, 0.544, 0.8015], ["O", 0.8513, 0.17, 0.9608], ["O", 0.9112, 0.8463, 0.8284], ["O", 0.9099, 0.7223, 0.724], ["Hf", 0.4765, 0.8159, 0.8634], ["O", 0.8537, 0.6915, 0.9601], ["Ti", 0.6893, 0.4691, 0.8237], ["O", 0.4512, 0.9797, 0.8602], ["O", 0.837, 0.4235, 0.6948], ["O", 0.6534, 0.8793, 0.6481], ["Hf", 0.9377, 0.327, 0.6755]]}, "structure_after_r2scan": {"lattice_angstrom": [[9.567, 5.524, 0.0], [-9.567, 5.524, 0.0], [0.0, 0.0, 46.213]], "sites_fractional": [["Ga", 0.9968, 0.4993, 0.6074], ["Ga", 0.1666, 0.8329, 0.6088], ["Ga", 0.0028, 0.0032, 0.6069], ["Ga", 0.1657, 0.334, 0.6079], ["Ga", 0.3323, 0.6682, 0.6076], ["Ga", 0.3331, 0.1692, 0.6058], ["Ga", 0.498, 0.5025, 0.6058], ["Ga", 0.667, 0.8393, 0.6088], ["Ga", 0.501, 0.0041, 0.6071], ["Ga", 0.6666, 0.3374, 0.6044], ["Ga", 0.8388, 0.6707, 0.6065], ["Ga", 0.8339, 0.1688, 0.6068], ["N", 0.1647, 0.6654, 0.5937], ["N", 0.3331, 0.0015, 0.5939], ["N", 0.1679, 0.1709, 0.5927], ["N", 0.3309, 0.5014, 0.5932], ["N", 0.4988, 0.8352, 0.5938], ["N", 0.4992, 0.3365, 0.592], ["N", 0.6685, 0.6715, 0.595], ["N", 0.8347, 0.0019, 0.5936], ["N", 0.6681, 0.1705, 0.5928], ["N", 0.834, 0.5024, 0.592], ["N", 0.0041, 0.8377, 0.5933], ["N", 0.0006, 0.3343, 0.5935], ["Ga", 0.1663, 0.6664, 0.5515], ["Ga", 0.333, 0.9997, 0.5514], ["Ga", 0.1667, 0.1676, 0.5509], ["Ga", 0.3322, 0.4999, 0.5511], ["Ga", 0.4998, 0.8333, 0.5514], ["Ga", 0.4996, 0.3336, 0.5503], ["Ga", 0.6673, 0.6679, 0.5516], ["Ga", 0.8336, 0.0001, 0.5513], ["Ga", 0.667, 0.167, 0.5507], ["Ga", 0.8341, 0.5005, 0.5504], ["Ga", 0.0013, 0.8343, 0.5512], ["Ga", 0.0004, 0.3337, 0.5513], ["N", 0.0, 0.5, 0.5371], ["N", 0.1667, 0.8333, 0.5371], ["N", 0.0, 0.0, 0.5371], ["N", 0.1667, 0.3333, 0.5371], ["N", 0.3333, 0.6667, 0.5371], ["N", 0.3333, 0.1667, 0.5371], ["N", 0.5, 0.5, 0.5371], ["N", 0.6667, 0.8333, 0.5371], ["N", 0.5, 0.0, 0.5371], ["N", 0.6667, 0.3333, 0.5371], ["N", 0.8333, 0.6667, 0.5371], ["N", 0.8333, 0.1667, 0.5371], ["Ga", 0.0, 0.5, 0.4947], ["Ga", 0.1667, 0.8333, 0.4947], ["Ga", 0.0, 0.0, 0.4947], ["Ga", 0.1667, 0.3333, 0.4947], ["Ga", 0.3333, 0.6667, 0.4947], ["Ga", 0.3333, 0.1667, 0.4947], ["Ga", 0.5, 0.5, 0.4947], ["Ga", 0.6667, 0.8333, 0.4947], ["Ga", 0.5, 0.0, 0.4947], ["Ga", 0.6667, 0.3333, 0.4947], ["Ga", 0.8333, 0.6667, 0.4947], ["Ga", 0.8333, 0.1667, 0.4947], ["N", 0.1667, 0.6667, 0.4809], ["N", 0.3333, 1.0, 0.4809], ["N", 0.1667, 0.1667, 0.4809], ["N", 0.3333, 0.5, 0.4809], ["N", 0.5, 0.8333, 0.4809], ["N", 0.5, 0.3333, 0.4809], ["N", 0.6667, 0.6667, 0.4809], ["N", 0.8333, 1.0, 0.4809], ["N", 0.6667, 0.1667, 0.4809], ["N", 0.8333, 0.5, 0.4809], ["N", 0.0, 0.8333, 0.4809], ["N", 1.0, 0.3333, 0.4809], ["Ga", 0.1667, 0.6667, 0.4385], ["Ga", 0.3333, 1.0, 0.4385], ["Ga", 0.1667, 0.1667, 0.4385], ["Ga", 0.3333, 0.5, 0.4385], ["Ga", 0.5, 0.8333, 0.4385], ["Ga", 0.5, 0.3333, 0.4385], ["Ga", 0.6667, 0.6667, 0.4385], ["Ga", 0.8333, 1.0, 0.4385], ["Ga", 0.6667, 0.1667, 0.4385], ["Ga", 0.8333, 0.5, 0.4385], ["Ga", 0.0, 0.8333, 0.4385], ["Ga", 1.0, 0.3333, 0.4385], ["N", 0.0, 0.5, 0.4247], ["N", 0.1667, 0.8333, 0.4247], ["N", 0.0, 0.0, 0.4247], ["N", 0.1667, 0.3333, 0.4247], ["N", 0.3333, 0.6667, 0.4247], ["N", 0.3333, 0.1667, 0.4247], ["N", 0.5, 0.5, 0.4247], ["N", 0.6667, 0.8333, 0.4247], ["N", 0.5, 0.0, 0.4247], ["N", 0.6667, 0.3333, 0.4247], ["N", 0.8333, 0.6667, 0.4247], ["N", 0.8333, 0.1667, 0.4247], ["Ga", 0.0, 0.5, 0.3823], ["Ga", 0.1667, 0.8333, 0.3823], ["Ga", 0.0, 0.0, 0.3823], ["Ga", 0.1667, 0.3333, 0.3823], ["Ga", 0.3333, 0.6667, 0.3823], ["Ga", 0.3333, 0.1667, 0.3823], ["Ga", 0.5, 0.5, 0.3823], ["Ga", 0.6667, 0.8333, 0.3823], ["Ga", 0.5, 0.0, 0.3823], ["Ga", 0.6667, 0.3333, 0.3823], ["Ga", 0.8333, 0.6667, 0.3823], ["Ga", 0.8333, 0.1667, 0.3823], ["N", 0.1667, 0.6667, 0.3685], ["N", 0.3333, 1.0, 0.3685], ["N", 0.1667, 0.1667, 0.3685], ["N", 0.3333, 0.5, 0.3685], ["N", 0.5, 0.8333, 0.3685], ["N", 0.5, 0.3333, 0.3685], ["N", 0.6667, 0.6667, 0.3685], ["N", 0.8333, 1.0, 0.3685], ["N", 0.6667, 0.1667, 0.3685], ["N", 0.8333, 0.5, 0.3685], ["N", 0.0, 0.8333, 0.3685], ["N", 1.0, 0.3333, 0.3685], ["H", 0.3333, 1.0, 0.3464], ["H", 0.1667, 0.1667, 0.3464], ["H", 0.3333, 0.5, 0.3464], ["H", 0.5, 0.8333, 0.3464], ["H", 0.6667, 0.6667, 0.3464], ["H", 0.6667, 0.1667, 0.3464], ["H", 0.8333, 0.5, 0.3464], ["H", 0.0, 0.8333, 0.3464], ["H", 1.0, 0.3333, 0.3464], ["Ga", 0.9978, 0.4976, 0.0002], ["Ga", 0.1656, 0.8305, 0.9999], ["Ga", 0.0011, 0.998, 0.0003], ["Ga", 0.1654, 0.3299, 0.0001], ["Ga", 0.3351, 0.6658, 0.0012], ["Ga", 0.3325, 0.1636, 0.9994], ["Ga", 0.4971, 0.4957, 0.0001], ["Ga", 0.6681, 0.8302, 0.9996], ["Ga", 0.5007, 0.9992, 0.9995], ["Ga", 0.6667, 0.3315, 0.0014], ["Ga", 0.8324, 0.6644, 0.9998], ["Ga", 0.8339, 0.1656, 0.0001], ["N", 0.1681, 0.666, 0.0136], ["N", 0.3327, 0.9974, 0.0134], ["N", 0.1667, 0.1628, 0.0141], ["N", 0.3322, 0.4987, 0.0141], ["N", 0.5036, 0.8343, 0.0136], ["N", 0.4969, 0.3303, 0.0139], ["N", 0.6647, 0.6623, 0.0137], ["N", 0.8339, 0.997, 0.0133], ["N", 0.6664, 0.1629, 0.0142], ["N", 0.8318, 0.499, 0.0145], ["N", 0.0007, 0.831, 0.014], ["N", 0.0002, 0.3324, 0.0137], ["Ga", 0.1668, 0.6668, 0.056], ["Ga", 0.3332, 0.9998, 0.0558], ["Ga", 0.1669, 0.1661, 0.0561], ["Ga", 0.3331, 0.4997, 0.0562], ["Ga", 0.5011, 0.8341, 0.056], ["Ga", 0.4992, 0.3329, 0.0561], ["Ga", 0.6665, 0.6659, 0.0559], ["Ga", 0.8334, 0.9996, 0.0559], ["Ga", 0.6665, 0.1658, 0.0561], ["Ga", 0.8332, 0.5003, 0.0562], ["Ga", 0.0002, 0.833, 0.0561], ["Ga", 0.0002, 0.3334, 0.0559], ["N", 0.0, 0.5, 0.07], ["N", 0.1667, 0.8333, 0.07], ["N", 0.0, 0.0, 0.07], ["N", 0.1667, 0.3333, 0.07], ["N", 0.3333, 0.6667, 0.07], ["N", 0.3333, 0.1667, 0.07], ["N", 0.5, 0.5, 0.07], ["N", 0.6667, 0.8333, 0.07], ["N", 0.5, 0.0, 0.07], ["N", 0.6667, 0.3333, 0.07], ["N", 0.8333, 0.6667, 0.07], ["N", 0.8333, 0.1667, 0.07], ["Ga", 0.0, 0.5, 0.1124], ["Ga", 0.1667, 0.8333, 0.1124], ["Ga", 0.0, 0.0, 0.1124], ["Ga", 0.1667, 0.3333, 0.1124], ["Ga", 0.3333, 0.6667, 0.1124], ["Ga", 0.3333, 0.1667, 0.1124], ["Ga", 0.5, 0.5, 0.1124], ["Ga", 0.6667, 0.8333, 0.1124], ["Ga", 0.5, 0.0, 0.1124], ["Ga", 0.6667, 0.3333, 0.1124], ["Ga", 0.8333, 0.6667, 0.1124], ["Ga", 0.8333, 0.1667, 0.1124], ["N", 0.1667, 0.6667, 0.1263], ["N", 0.3333, 1.0, 0.1263], ["N", 0.1667, 0.1667, 0.1263], ["N", 0.3333, 0.5, 0.1263], ["N", 0.5, 0.8333, 0.1263], ["N", 0.5, 0.3333, 0.1263], ["N", 0.6667, 0.6667, 0.1263], ["N", 0.8333, 1.0, 0.1263], ["N", 0.6667, 0.1667, 0.1263], ["N", 0.8333, 0.5, 0.1263], ["N", 0.0, 0.8333, 0.1263], ["N", 1.0, 0.3333, 0.1263], ["Ga", 0.1667, 0.6667, 0.1686], ["Ga", 0.3333, 1.0, 0.1686], ["Ga", 0.1667, 0.1667, 0.1686], ["Ga", 0.3333, 0.5, 0.1686], ["Ga", 0.5, 0.8333, 0.1686], ["Ga", 0.5, 0.3333, 0.1686], ["Ga", 0.6667, 0.6667, 0.1686], ["Ga", 0.8333, 1.0, 0.1686], ["Ga", 0.6667, 0.1667, 0.1686], ["Ga", 0.8333, 0.5, 0.1686], ["Ga", 0.0, 0.8333, 0.1686], ["Ga", 1.0, 0.3333, 0.1686], ["N", 0.0, 0.5, 0.1824], ["N", 0.1667, 0.8333, 0.1824], ["N", 0.0, 0.0, 0.1824], ["N", 0.1667, 0.3333, 0.1824], ["N", 0.3333, 0.6667, 0.1824], ["N", 0.3333, 0.1667, 0.1824], ["N", 0.5, 0.5, 0.1824], ["N", 0.6667, 0.8333, 0.1824], ["N", 0.5, 0.0, 0.1824], ["N", 0.6667, 0.3333, 0.1824], ["N", 0.8333, 0.6667, 0.1824], ["N", 0.8333, 0.1667, 0.1824], ["Ga", 0.0, 0.5, 0.2248], ["Ga", 0.1667, 0.8333, 0.2248], ["Ga", 0.0, 0.0, 0.2248], ["Ga", 0.1667, 0.3333, 0.2248], ["Ga", 0.3333, 0.6667, 0.2248], ["Ga", 0.3333, 0.1667, 0.2248], ["Ga", 0.5, 0.5, 0.2248], ["Ga", 0.6667, 0.8333, 0.2248], ["Ga", 0.5, 0.0, 0.2248], ["Ga", 0.6667, 0.3333, 0.2248], ["Ga", 0.8333, 0.6667, 0.2248], ["Ga", 0.8333, 0.1667, 0.2248], ["N", 0.1667, 0.6667, 0.2387], ["N", 0.3333, 1.0, 0.2387], ["N", 0.1667, 0.1667, 0.2387], ["N", 0.3333, 0.5, 0.2387], ["N", 0.5, 0.8333, 0.2387], ["N", 0.5, 0.3333, 0.2387], ["N", 0.6667, 0.6667, 0.2387], ["N", 0.8333, 1.0, 0.2387], ["N", 0.6667, 0.1667, 0.2387], ["N", 0.8333, 0.5, 0.2387], ["N", 0.0, 0.8333, 0.2387], ["N", 1.0, 0.3333, 0.2387], ["H", 0.3333, 1.0, 0.2607], ["H", 0.1667, 0.1667, 0.2607], ["H", 0.3333, 0.5, 0.2607], ["H", 0.5, 0.8333, 0.2607], ["H", 0.6667, 0.6667, 0.2607], ["H", 0.6667, 0.1667, 0.2607], ["H", 0.8333, 0.5, 0.2607], ["H", 0.0, 0.8333, 0.2607], ["H", 1.0, 0.3333, 0.2607], ["O", 0.685, 0.5948, 0.7974], ["O", 0.3744, 0.1901, 0.8548], ["O", 0.5373, 0.035, 0.6462], ["O", 0.3829, 0.3136, 0.7525], ["O", 0.5053, 0.0991, 0.7319], ["Hf", 0.3239, 0.5, 0.6744], ["O", 0.0059, 0.3063, 0.9101], ["O", 0.0128, 0.1761, 0.6949], ["O", 0.6418, 0.7692, 0.8532], ["O", 0.8316, 0.9813, 0.9161], ["O", 0.3276, 0.4875, 0.9124], ["O", 0.1874, 0.8161, 0.6473], ["O", 0.6343, 0.5806, 0.7459], ["O", 0.1586, 0.8719, 0.8539], ["O", 0.2532, 0.3592, 0.833], ["O", 0.1551, 0.6563, 0.9129], ["Ti", 0.058, 0.8481, 0.7368], ["Ti", 0.1509, 0.1524, 0.6707], ["Ti", 0.8853, 0.0349, 0.7221], ["O", 0.3391, 0.3295, 0.691], ["O", 0.5129, 0.3366, 0.9124], ["O", 0.1859, 0.1367, 0.9122], ["O", 0.8217, 0.5193, 0.9075], ["Ti", 0.6564, 0.6673, 0.7097], ["O", 0.4171, 0.7339, 0.818], ["Ti", 0.9239, 0.3928, 0.8258], ["O", 0.6693, 0.6647, 0.913], ["O", 0.2929, 0.5877, 0.8606], ["Hf", 0.3113, 0.319, 0.9343], ["O", 0.7288, 0.3155, 0.8393], ["Hf", 0.5374, 0.1793, 0.9344], ["O", 0.3433, 0.1978, 0.6457], ["O", 0.1681, 0.777, 0.7152], ["O", 0.6705, 0.8032, 0.9595], ["O", 0.4727, 0.4888, 0.9598], ["O", 0.1567, 0.3292, 0.6491], ["O", 0.8757, 0.6628, 0.645], ["Hf", 0.2287, 0.7252, 0.6773], ["O", 0.1678, 0.8281, 0.958], ["O", 0.738, 0.3832, 0.7478], ["O", 0.0038, 0.9802, 0.9598], ["Ti", 0.4921, 0.466, 0.7745], ["O", 0.329, 0.6521, 0.6479], ["Hf", 0.5001, 0.6538, 0.9352], ["Ti", 0.3619, 0.9027, 0.7301], ["O", 0.4682, 0.487, 0.6457], ["O", 0.1531, 0.5059, 0.6899], ["O", 0.4573, 0.7811, 0.9076], ["O", 0.541, 0.2741, 0.6975], ["Ti", 0.8035, 0.5089, 0.6657], ["O", 0.3815, 0.5233, 0.7866], ["O", 0.9973, 0.8394, 0.9166], ["Ti", 0.3127, 0.2412, 0.824], ["Ti", 0.4856, 0.3452, 0.6654], ["Ti", 0.4327, 0.8808, 0.7961], ["O", 0.1128, 0.5022, 0.8073], ["O", 0.1988, 0.0621, 0.6964], ["Ti", 0.8369, 0.8435, 0.9345], ["O", 0.3281, 0.1532, 0.9584], ["O", 0.3978, 0.8176, 0.7586], ["O", 0.6812, 0.1596, 0.913], ["Hf", 0.1039, 0.8856, 0.8133], ["O", 0.1801, 0.3117, 0.9618], ["O", 0.894, 0.2238, 0.8127], ["O", 0.7503, 0.1404, 0.7003], ["O", 0.169, 0.0841, 0.8086], ["O", 0.4758, 0.9924, 0.959], ["O", 0.4935, 0.3433, 0.8055], ["O", 0.2559, 0.9889, 0.7458], ["O", 0.655, 0.3703, 0.6441], ["Ti", 0.7398, 0.7581, 0.8224], ["O", 0.4827, 0.6216, 0.7013], ["Hf", 0.1431, 0.4874, 0.8928], ["O", 0.7691, 0.9039, 0.7997], ["O", 0.9608, 0.4683, 0.6468], ["Hf", 0.8157, 0.5819, 0.7636], ["Hf", 0.3359, 0.0059, 0.8681], ["O", 0.0112, 0.769, 0.7744], ["Ti", 0.7829, 0.0713, 0.791], ["O", 0.9884, 0.5183, 0.9618], ["Hf", 0.3603, 0.1757, 0.7238], ["Ti", 0.1482, 0.9948, 0.9348], ["Ti", 0.6598, 0.0144, 0.6663], ["Hf", 0.3312, 0.8219, 0.9349], ["O", 0.9967, 0.9759, 0.7373], ["O", 0.6735, 0.5424, 0.6852], ["O", 0.828, 0.1696, 0.6471], ["Ti", 0.842, 0.158, 0.9232], ["O", 0.7492, 0.8644, 0.7087], ["O", 0.606, 0.0366, 0.7948], ["O", 0.3342, 0.9901, 0.9119], ["O", 0.6471, 0.3078, 0.9629], ["O", 0.4137, 0.8618, 0.6947], ["O", 0.2963, 0.9132, 0.8045], ["Hf", 0.9741, 0.6421, 0.9351], ["Ti", 0.6617, 0.503, 0.897], ["O", 0.8375, 0.103, 0.7532], ["O", 0.6619, 0.5162, 0.8573], ["Ti", 0.2726, 0.5284, 0.8191], ["O", 0.3641, 0.692, 0.961], ["O", 0.0376, 0.0265, 0.6459], ["Ti", 0.6805, 0.2558, 0.7187], ["O", 0.0067, 0.4447, 0.8605], ["O", 0.8523, 0.5002, 0.8031], ["O", 0.8377, 0.1597, 0.961], ["O", 0.909, 0.7991, 0.8307], ["O", 0.8904, 0.6909, 0.726], ["Hf", 0.4728, 0.7738, 0.8624], ["O", 0.8493, 0.6869, 0.9602], ["Ti", 0.6777, 0.4284, 0.825], ["O", 0.4667, 0.9459, 0.8566], ["O", 0.8375, 0.3983, 0.6945], ["O", 0.6706, 0.8786, 0.6478], ["Hf", 0.9577, 0.3233, 0.6764]]}, "definitions": "The barrier for holes is the channel's valence edge less the insulator's, and that for electrons is the insulator's conduction edge less the channel's. By our own rule, the glass's valence edge passes over one filled level for every 20 anions, which in oxides usually puts it 0.2 to 0.7 eV under the highest, and with nitrogen can put it further. Its conduction edge passes over up to as many empty levels that are spread over fewer than ten atoms.", "run_times": ["r²SCAN and HSE06 on the channel's crystal (4 atoms): 11 s on 16 vCPUs (Intel Xeon).", "melt, quench and vibrations of the glass with PET-MAD, 6 runs (105 atoms): 894 to 1,101 s each on 4 vCPUs (Intel Xeon).", "r²SCAN relaxation of the glass in the DFT code, 6 runs (105 atoms): 194 to 494 s each on 16 vCPUs (AMD EPYC).", "levels of the glass in the DFT code, once with HSE06 and twice with dielectric-dependent PBE0, 6 runs (105 atoms): 345 to 821 s each on 16 vCPUs (AMD EPYC, Intel Xeon).", "melt and quench of the insulator on the channel with PET-MAD, 10 runs (282 atoms): 1,257 to 3,407 s each on 16 vCPUs (AMD EPYC).", "r²SCAN relaxation of the stack in the DFT code, 10 runs (372 atoms): 469 to 1,020 s each on 16 vCPUs (AMD EPYC, Intel Xeon)."]}